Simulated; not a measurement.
{"formula": "ZnFeIrO6", "space_group": "P-31c", "property": "magnetic ordering temperature, exchange couplings and magnons", "method": {"name": "r²SCAN linear response, with a classical Monte Carlo", "program": "The DFT code and UppASD 6.0.2"}, "notes": ["These values belong to the calculated collinear order, which may well not be the real one, and another order would have others.", "The spins are turned slightly, with all the electrons free to relax, and the energy is mapped on E = −Σ J e·e over pairs of unit vectors, so a positive J favours parallel spins.", "The magnons are from linear spin-wave theory without anisotropy.", "The response leaves out the U with which the crystal was relaxed.", "The Curie–Weiss temperature is much rougher than an ordering temperature, and can have the wrong sign where couplings compete.", "A coupling's neighbours are the number of such pairs that an atom of its first site has, on average.", "The values leave out spin–orbit coupling.", "The remaining notes are on the crystal's structure and ground state.", "The magnetic orders were compared without spin–orbit coupling, which is strong on Ir, and can change which is lowest.", "r²SCAN+U can choose the wrong magnetic order, or give one to a crystal that really has none."], "caution": "Some of these results are doubtful; see the notes after them.", "values": {"neel_temperature_K": 72, "mean_field_temperature_K": 125, "curie_weiss_temperature_K": -163, "model_keeps_the_order": true, "magnon_bandwidth_meV": 97, "fastest_magnon_speed_km_per_s": 20, "slowest_magnon_speed_km_per_s": 8.4, "mean_spins_with_what_they_induce_μB": {"Fe": 3.96, "Ir": 2.43}, "chief_couplings": [{"pair": "Fe–Ir", "distance_Å": 2.89, "neighbours": 1, "spins": "opposed", "J_meV": -29.6}, {"pair": "Fe–Ir", "distance_Å": 2.89, "neighbours": 2, "spins": "parallel", "J_meV": 12.8}, {"pair": "Fe–Ir", "distance_Å": 4.4, "neighbours": 2, "spins": "opposed", "J_meV": -2.0}, {"pair": "Fe–Ir", "distance_Å": 5.78, "neighbours": 2, "spins": "opposed", "J_meV": -3.6}, {"pair": "Fe–Ir", "distance_Å": 5.78, "neighbours": 1, "spins": "opposed", "J_meV": -2.2}, {"pair": "Fe–Ir", "distance_Å": 7.65, "neighbours": 2, "spins": "parallel", "J_meV": 3.1}, {"pair": "Fe–Ir", "distance_Å": 7.65, "neighbours": 4, "spins": "half opposed", "J_meV": 0.2}, {"pair": "Fe–Fe", "distance_Å": 5.01, "neighbours": 2, "spins": "parallel", "J_meV": -4.5}, {"pair": "Fe–Fe", "distance_Å": 5.01, "neighbours": 4, "spins": "opposed", "J_meV": -0.7}, {"pair": "Ir–Ir", "distance_Å": 5.01, "neighbours": 6, "spins": "67% opposed", "J_meV": -9.2}, {"pair": "Ir–Ir", "distance_Å": 5.26, "neighbours": 4, "spins": "half opposed", "J_meV": -3.5}, {"pair": "Ir–Ir", "distance_Å": 5.26, "neighbours": 2, "spins": "opposed", "J_meV": -0.5}]}, "structure": {"cell": {"a": 5.008, "c": 8.799}, "sites": [["Zn", "2b", 0, 0, 0], ["Fe", "2c", "1/3", "2/3", 0.25], ["Ir", "2d", "2/3", "1/3", 0.25], ["O", "12i", 0.0035, 0.3527, 0.6318]], "relaxed_in": "r²SCAN+U (U = 2.5 eV on Fe)", "starting_structure": "a calculated one from the Alexandria database"}, "ground_state": {"method": "r²SCAN+U", "program": "dft", "energy_above_hull_meV_per_atom": 120, "magnetic_order": "antiferromagnetic", "kind_of_order_is_decided_in_this_method": false}, "notes_on_the_results": {"notes": ["In this calculation it is an insulator, with a gap of 0.22 eV. That is judged on a k-mesh, between whose points so narrow a gap may close. The moment on O (0.32 μB) counts as induced, and not as a spin. Induced moments are by Hirshfeld's partitioning.", "All of one atom's couplings add up to: Fe +75.1, Ir +97.2 meV. In such a sum each counts as positive where it favours this order. The model fades them out between 7 and 14 Å, and each sum is of the faded ones, though the chief couplings are given whole. Pairs that the crystal's symmetry relates have different couplings in this order, which no Heisenberg model on a rigid lattice would give. One cause may be that the order strains the cell, so that the pairs' lengths differ from those listed by up to 0.10 Å. The couplings are therefore averaged for all but the magnons, and then add up to: Fe +16.9, Ir +39.5 meV. In the model, parallel spins lie 43 meV per spin above this order, with the structure held.", "In the model this order is stable against every small turn, so no spiral, canting or other order lies lower.", "Couplings that oppose this order cancel 45% of those that favour it. The Monte Carlo's figure is sensitive to errors in that share.", "The response is on a k-mesh of 84 points, with a smearing of 0.05 eV.", "Moments on 4d and 5d elements, here Ir, often shrink when they're turned far, which this model leaves out.", "With the same couplings, quantum spins that all had one S would have mean-field and Curie–Weiss temperatures (S + 1)/S times as large as these classical ones. But the model's moments differ in size, and if the real spins do too, no such factor holds.", "For Cr, Mn, Fe and Ni, r²SCAN's couplings are usually too strong (judging by Alaei et al., arXiv:2504.15764). Classical spins order too low, which partly hides that in the temperature.", "The remaining notes are on the crystal's structure and ground state.", "The magnetic order is undecided, since the states that were compared may fill their orbitals differently.", "In its magnetic order, a distortion strains the crystal by up to 1.7% and shifts atoms by up to 0.08 Å, which is averaged out in the structure that is given.", "The ground state's band edges weren't searched for again with spin–orbit coupling, so its gap with that may be too wide.", "The crystal has moments on Ir, which has no U, and in our tests on such compounds so narrow a gap in r²SCAN+U was typically a seventh of HSE06's."]}, "run_times": {"this_property": ["r²SCAN single point (36 atoms, 54 k-points, spin-polarised, light settings): 43 s on 16 vCPUs (AMD EPYC).", "r²SCAN single point with exchange couplings (36 atoms, 84 k-points, spin-polarised): 5.6 min on 16 vCPUs (Intel Xeon).", "UppASD, classical Heisenberg Monte Carlo temperature scan with the model's ground state and spin waves (8 spins and 988 couplings per cell, supercells of some thousands of spins): 5.5 min on 2 vCPUs (AMD EPYC).", "Together these used 1.9 vCPU-hours."]}}